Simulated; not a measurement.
{"formula": "Ca3Ni6PdB2", "space_group": "R-3m", "property": "electric field gradients and quadrupole couplings", "method": {"name": "r²SCAN", "program": "our DFT code", "known_error": "In our tests on 74 crystals, 83 quadrupole couplings of various elements lay typically 10% from the measured ones, and within 25% four times in five, though small ones can be far off."}, "notes": ["The gradients are for atoms at rest. Vzz is the tensor's principal value of largest size. A coupling is the size of eQVzz/h, for the isotope's tabulated quadrupole moment Q (Stone, IAEA, INDC(NDS)-0833, 2021). A site's number counts its element's sites in the structure's order.", "The gradient at Pd is what is left of large parts that cancel. In our repeats of gradients over 0.3 × 10²¹ V/m² that passed our other checks, our DFT code's and VASP's sizes differed by over a quarter at 3 of 36 sites of Pd and 12 of 55 of Pt.", "The gradient at Ni is less sure than the known error says. In our repeats of gradients over 0.3 × 10²¹ V/m² that passed our other checks, our DFT code's and VASP's sizes differed by over a quarter at 17 of 48 sites of Ni and 12 of 44 of Ir, against 4% of all others."], "caution": "Some of these results are doubtful; see the notes after them.", "structure": {"cell": {"a": 5.12, "c": 21.647}, "sites": [["Ca", "3a", 0, 0, 0], ["Ca", "6c", 0, 0, 0.1435], ["Ni", "18h", 0.1642, 0.8358, 0.3957], ["Pd", "3b", 0, 0, 0.5], ["B", "6c", 0, 0, 0.3314]], "relaxed_in": "r²SCAN", "starting_structure": "a calculated one from the Open Quantum Materials Database"}, "values": {"sites": {"Ca1": {"Vzz_1e21_V_per_m2": 5.27, "asymmetry": 0.0, "isotope": "43Ca", "quadrupole_coupling_size_MHz": 5.19, "highest_NQR_line_MHz": 1.11}, "Ca2": {"Vzz_1e21_V_per_m2": -0.25, "asymmetry": 0.0, "isotope": "43Ca", "quadrupole_coupling_size_MHz": 0.247, "highest_NQR_line_MHz": 0.053}, "Ni": {"Vzz_1e21_V_per_m2": -2.66, "asymmetry": 0.75, "isotope": "61Ni", "quadrupole_coupling_size_MHz": 10.4, "highest_NQR_line_MHz": 5.68}, "Pd": {"Vzz_1e21_V_per_m2": -14.8, "asymmetry": 0.0, "isotope": "105Pd", "quadrupole_coupling_size_MHz": 236, "highest_NQR_line_MHz": 70.8}, "B": {"Vzz_1e21_V_per_m2": -0.44, "asymmetry": 0.0, "Vzz_axis": "along c", "isotope": "11B", "quadrupole_coupling_size_MHz": 0.435, "highest_NQR_line_MHz": 0.218}}}, "ground_state": {"method": "r²SCAN", "program": "our DFT code", "energy_above_hull_meV_per_atom": 0, "magnetic_order": "none"}, "notes_on_the_results": {"notes": ["By Löwdin's projections, B's p orbital along the axis of Vzz holds 1.01 electrons, and the two across it 0.92 each on average. These counts move charge from anions to cations, so they compare only between sites with like neighbours, and to about 0.03 electron. In our tests an imbalance of under 0.2 electron followed the gradient poorly.", "At Ca1, Ca2, Ni and Pd, a coarser mesh of k-points may change the gradient by up to a quarter, or by 0.04 × 10²¹ V/m² where it is small."]}, "run_times": {"this_property": ["Our DFT code, r²SCAN single point with electric field gradients (12 atoms, 1,323 k-points): 12 s on 16 vCPUs (AMD EPYC).", "Our DFT code, r²SCAN single point with electric field gradients (12 atoms, 675 k-points): 23 s on 4 vCPUs (AMD EPYC).", "Our DFT code, r²SCAN single point (12 atoms, 675 k-points): 32 s on 4 vCPUs (AMD EPYC).", "Together these used 6.9 vCPU-minutes."]}}